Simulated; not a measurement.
{"formula": "C8H5FO4", "space_group": "P2_1/m", "property": "relaxed structure and formation energy", "method": {"name": "r²SCAN+rVV10", "program": "dft", "known_error": "On molecular and organic crystals with hydrogen in our tests, none with a Hubbard U, it put 14 formation energies 0.1 eV per atom below their measured enthalpies, and made volumes 5% too small, on average. Its competing phases and elements may have used any of our builds. Put on one zero, their energies agreed within 0.13 meV per atom in nine of ten, but about one magnetic run in fifty ended in another state."}, "notes": ["The hull is built from a list of measured and predicted phases of these elements, in the same method. Most of those were relaxed by a learned potential and then loosely by DFT, which in a few left the potential's cell as it was.", "The formation energy leaves out zero-point energy, which matters with so much hydrogen.", "The cohesive energy is relative to free atoms, and not to free molecules.", "An organic compound can lie far above the hull and still keep, since its bonds change only over high barriers.", "The groups are judged by their atoms' distances, and leave out bonds to metals.", "A label such as C1 counts that element's sites, in the structure's order.", "The formation energy is relative to graphite, H₂ molecules, O₂ molecules and F₂ molecules.", "Our list of phases has no other structure of this formula, so none was compared.", "In a crystal of molecules, the gap in r²SCAN+rVV10 was typically 35 to 45% narrower than by G₀W₀ in our tests."], "values": {"formation_energy_eV_per_atom": -0.601, "energy_above_hull_meV_per_atom": 186, "cohesive_energy_eV_per_atom": 5.36, "band_gap_eV": 3.29, "gap_is_direct": false, "least_direct_gap_eV": 3.57, "density_g_per_cm3": 1.72, "volume_Å3_per_atom": 9.85, "magnetic_order": "none", "covalent_groups_of_non_metals_per_formula_unit": {"C8H5FO4": 1}, "dimensions_of_bonding": 0, "is_polar": false, "nearest_neighbours_Å": {"H–O": 1.02, "C–H": 1.08, "C–O": 1.23, "C–F": 1.34, "C–C": 1.38}, "neighbours": {"C1": "1 F at 1.34 Å and 2 C at 1.38 Å", "C2 and C3": "1 H at 1.08 Å and 2 C at 1.38 to 1.40 Å (C–C–C 118 to 120°)", "C4": "3 C (1 at 1.39, 1 at 1.40 and 1 at 1.48 Å)", "C5": "2 O at 1.23 and 1.31 Å (124° apart) and 1 C at 1.48 Å", "H1 and H2": "1 C at 1.08 Å", "H3": "1 O at 1.02 Å, facing 1 O at 1.56 Å (O–H···O 178°)", "O1": "1 H at 1.02 Å and 1 C at 1.31 Å", "O2": "1 C at 1.23 Å", "F": "1 C at 1.34 Å"}, "lowest_mixture_of_other_formulas": [{"formula": "C", "share_of_atoms": 0.389}, {"formula": "(H3O)F", "space_group": "Pnma", "share_of_atoms": 0.278, "formation_energy_eV_per_atom": -1.363, "structure_is_from": "the Materials Project"}, {"formula": "CO2", "space_group": "Pa-3", "share_of_atoms": 0.167, "formation_energy_eV_per_atom": -1.384, "structure_is_from": "the Materials Project"}, {"formula": "H2O", "space_group": "R-3", "share_of_atoms": 0.167, "formation_energy_eV_per_atom": -1.067, "structure_is_from": "the Materials Project"}], "energy_above_that_mixture_meV_per_atom": 186}, "measured": ["Measured at 297 K: a = 3.774 Å, b = 16.292 Å, c = 6.275 Å and β = 91.87° (Mi et al., Acta Crystallographica E, 2011; COD 2229389). The relaxed volume is 8.1% smaller. In the measured cell, the relaxed fractional coordinates put every atom but H within 0.12 Å of its measured place, and every H within 0.25 Å. A measured place of H is often rough, above all where it was found with X-rays, which hardly see H and put it too near the atom that it is bonded to.", "Measured: volume 10.71 Å³/atom (297 K, diffraction)."], "structure": {"cell": {"a": 3.581, "b": 16.053, "c": 6.178, "beta": 93.38}, "sites": [["C", "2e", 0.0542, 0.25, 0.0582], ["C", "2e", 0.3472, 0.25, 0.657], ["C", "4f", 0.1253, 0.1742, 0.9624], ["C", "4f", 0.2729, 0.175, 0.7581], ["C", "4f", 0.3609, 0.0971, 0.644], ["H", "2e", 0.4663, 0.25, 0.5008], ["H", "4f", 0.0674, 0.1165, 0.0449], ["H", "4f", 0.358, 0.5212, 0.6564], ["O", "4f", 0.2709, 0.0283, 0.7427], ["O", "4f", 0.4887, 0.5988, 0.5305], ["F", "2e", 0.9049, 0.25, 0.2521]], "relaxed_in": "r²SCAN+rVV10", "before_relaxation": {"source": "a measured one from the Crystallography Open Database", "space_group": "P2_1/m", "cell": {"a": 3.774, "b": 16.292, "c": 6.275, "beta": 91.87}, "sites": [["C", "2e", 0.0688, 0.25, 0.0451], ["C", "2e", 0.363, 0.25, 0.6524], ["C", "4f", 0.1398, 0.1756, 0.9514], ["C", "4f", 0.2895, 0.1763, 0.7516], ["C", "4f", 0.3732, 0.0985, 0.6412], ["H", "2e", 0.4621, 0.25, 0.5187], ["H", "4f", 0.0893, 0.1265, 0.0194], ["H", "4f", 0.3652, 0.5095, 0.6795], ["O", "4f", 0.2927, 0.032, 0.7378], ["O", "4f", 0.4837, 0.6004, 0.5328], ["F", "2e", 0.9213, 0.25, 0.2371]]}}, "notes_on_the_results": {"notes": ["DFT reaches this structure both by itself and after a learned potential has taken the relaxation's first steps. No distortion of lower symmetry was looked for, except any that an order of spins or orbitals brings, so the crystal may be unstable against one.", "Its volume ends 8% smaller than in the measured structure from which it began. The calculation leaves out thermal and zero-point expansion.", "The strongest bonds, judged by their lengths, form separate C₈H₅O₄F groups, and the shortest contact between those is H–O at 1.56 Å. Between atoms other than H it is O–O at 2.57 Å.", "No moments survive from a start with parallel spins.", "The band gap is indirect, from the zone-boundary point k = (0.5, 0, 0) to the zone-boundary point k = (0, 0, 0.5). The least direct gap lies at the zone-boundary point k = (0, 0, 0.5). Here k is in the reciprocal axes of the conventional cell."]}, "run_times": {"relaxation_and_ground_state": ["The learned potential PET-MAD, first guess at the structure, which DFT may not use (36 atoms): 87 s on 4 vCPUs (AMD EPYC).", "r²SCAN+rVV10 single point, 2 runs (36 atoms, 24 k-points, spin-polarised): 6 to 7 s each on 16 vCPUs (AMD EPYC).", "r²SCAN+rVV10 relaxation, 5 runs (36 atoms): from 9 s (30 k-points, 2 steps) to 22 s (24 k-points, 12 steps) on 16 vCPUs (AMD EPYC), summing to 63 s.", "r²SCAN+rVV10 single point with band energies, 3 runs (36 atoms, 30 k-points): from 7 s (bands at 10 k-points) to 16 s (bands at 80 k-points) on 16 vCPUs (AMD EPYC), summing to 32 s.", "Together these used 35 vCPU-minutes."]}}